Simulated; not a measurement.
{"formula": "LaMn2O5", "space_group": "Pbam", "property": "band gap and magnetic moments under pressure", "method": {"name": "r²SCAN+U (U = 1.7 eV on Mn), from cells of slightly less and more volume with the shape and atoms relaxed, at 0 K", "program": "dft", "known_error": "In our tests of r²SCAN on nine mostly stiff crystals without moments, the gap's dE/d ln V was on average 1.0 eV from the measured one and its dE/dP 7 meV per GPa, though a soft crystal's error per GPa can be many times that, and those tests say nothing of a magnet's slopes."}, "notes": ["The remaining notes are on the crystal's structure and ground state.", "In our tests on oxides, the gap in r²SCAN with a U missed measured ones by 0.5 eV on average, and was about as often too wide as too narrow.", "r²SCAN+U can choose the wrong magnetic order, or give one to a crystal that really has none."], "caution": "Some of these results are doubtful; see the notes after them.", "values": {"gap_slope_with_pressure_meV_per_GPa": 2.6, "gap_slope_with_log_volume_eV": -0.4, "least_direct_gap_slope_with_log_volume_eV": -0.44, "log_moment_slope_with_log_volume": 0.33, "hydrostatic_bulk_modulus_GPa": 155}, "structure": {"cell": {"a": 7.695, "b": 8.715, "c": 5.744}, "sites": [["La", "4g", 0.1462, 0.3268, 0], ["Mn", "4e", 0, 0, 0.2594], ["Mn", "4h", 0.0886, 0.6485, 0.5], ["O", "4f", 0, 0.5, 0.281], ["O", "4g", 0.1524, 0.0499, 0], ["O", "4h", 0.1507, 0.061, 0.5], ["O", "8i", 0.0942, 0.7946, 0.2524]], "relaxed_in": "r²SCAN+U (U = 1.7 eV on Mn)", "starting_structure": "a calculated one from the Materials Project"}, "ground_state": {"method": "r²SCAN+U", "program": "dft", "energy_above_hull_meV_per_atom": 0, "band_gap_eV": 1.9, "magnetic_order": "antiferromagnetic"}, "notes_on_the_results": {"notes": ["With 2% less and more volume (steps of 0.02 in ln V), and the shape and atoms relaxed, in the same magnetic order, the pressure changes by +3.24 and −2.95 GPa, which is a bulk modulus of 155 GPa. Each 1% of volume changes a by 0.56%, b by 0.20% and c by 0.24%.", "The r²SCAN+U gap changes by +8 meV when squeezed and by −8 meV when stretched, so dE/d ln V is −0.40 eV and dE/dP is 2.6 meV per GPa.", "The least direct gap changes by +8 meV when squeezed and by −10 meV when stretched, so its dE/d ln V is −0.44 eV and its dE/dP is 2.8 meV per GPa.", "The integral of the spin density's size, which is 0.93 μB per atom, changes by −0.65% when squeezed and by +0.67% when stretched, so d ln m/d ln V is 0.33.", "A slope of under 1 eV in the volume is within the method's error, so even its sign is unsure."]}, "run_times": {"this_property": ["r²SCAN+U relaxation in a fixed cell, 6 runs (64 atoms, 60 k-points, spin-polarised): from 2.4 min (2 steps) to 3.7 min (5 steps) on 16 vCPUs (AMD EPYC), summing to 19 min.", "r²SCAN+U single point with band energies, 3 runs (64 atoms, 60 k-points, bands at 35 k-points, spin-polarised): 2.6 to 3.3 min each on 16 vCPUs (AMD EPYC), summing to 8.7 min.", "Together these used 7.4 vCPU-hours."]}}